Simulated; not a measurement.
{"formula": "Cu2BeSnS4", "space_group": "I-42m", "property": "point defect", "of": {"defect": "F on S's site"}, "method": {"name": "r²SCAN supercell at one k-point, searched from several starting structures in PBEsol, corrected for its size, and set against HSE06's band edges", "program": "VASP 6.6.1, with our DFT code for the band edges and the permittivity, and pydefect 0.10.1 for the correction"}, "notes": ["F₂ is taken as no richer than at 1000 K and 1 bar, and all else is at 0 K.", "Only the nearest neighbours are listed, so longer bonds may be left out.", "The remaining notes are on the crystal's structure and ground state.", "r²SCAN puts Cu's and Ag's filled d levels too high, so such a compound's gap is typically 0.6 to 1.1 eV too narrow, and can close."], "caution": "Some of these results are doubtful; see the notes after them.", "structure": {"cell": {"a": 5.23, "c": 10.712}, "sites": [["Cu", "4d", 0, 0.5, 0.25], ["Be", "2a", 0, 0, 0], ["Sn", "2b", 0, 0, 0.5], ["S", "8i", 0.2243, 0.2243, 0.1255]], "relaxed_in": "r²SCAN", "starting_structure": "a calculated one, made by putting other elements into a structure from the Materials Project or the Crystallography Open Database and relaxing it with the learned potential PET-OMat"}, "values": {"host_band_gap_eV": 1.16, "stable_charges": null, "transition_levels": [{"charges": "0/-1", "above_valence_band_eV": null, "below_conduction_band_eV": null}], "formation_energy_with_fermi_level_at_valence_band_top_eV": {"0": null, "-1": 2.23}, "formation_energy_with_fermi_level_in_mid_gap_eV": null, "growth_for_these_energies": {"favours_the_defect": "most", "chemical_potentials_from_elements_at_0_K_eV": {"F": -4.45, "S": -0.84}, "in_equilibrium_with": ["the phases into which the crystal would decompose, in its place", "elemental Cu", "solid BeS from the Materials Project", "solid SnS from the Materials Project", "solid Cu₃SnS₄ from Alexandria", "solid BeF₂ from the Materials Project"]}}, "ground_state": {"method": "r²SCAN", "program": "our DFT code", "energy_above_hull_meV_per_atom": 26, "magnetic_order": "none"}, "notes_on_the_results": {"notes": ["Charges from +1 to −1 were calculated, in a supercell of 48 atoms whose images lie 9.9 Å apart. There, at one mean-value k-point, away from Γ, VASP relaxed eleven defect structures with PBEsol, and then, with r²SCAN, the best at each charge that the defect held. A relaxation stops, often at its first step in the second functional, once it is predicted to gain under 4 meV more in the first or 8 meV in the second, and that gain is counted. One that runs out of steps may have up to 50 meV left. The size correction (after Kumagai and Oba) uses a static permittivity of 9.6 to 10.8 by axis, from our DFT code's perturbation theory with r²SCAN. That functional gives this crystal a direct gap of only 0.34 eV, so the permittivity is a rough one, from a coarse k-mesh that avoids the points of high symmetry.", "Aligned by the mean electrostatic potential, HSE06's valence-band top lies 0.69 eV below r²SCAN's, and its conduction-band bottom 0.10 eV above r²SCAN's, whose gap is 0.36 eV with the supercell's settings. These values leave out spin–orbit coupling, which hardly changes the ground state's gap. Unless it is said below, a deep level stays put while those edges move, so its depth changes by that edge's shift.", "The level (0/−1) isn't settled: at a charge of 0, the search for a trapped hole found only one that has at most a quarter of its orbital on any one atom, and whose depth this method can't give.", "At a charge of +1, it has 1 Be at 1.56 Å and 1 Sn at 2.29 Å, where S had 1 Be at 2.13 Å, 2 Cu at 2.29 Å and 1 Sn at 2.44 Å (of which 2 Cu are now 3.29 Å away), and lies 0.7 Å off the site. At a charge of −1, it has 1 Be at 1.48 Å and 1 Sn at 2.60 Å, where S had 1 Be at 2.13 Å, 2 Cu at 2.29 Å and 1 Sn at 2.44 Å (of which 2 Cu are now 3.04 to 3.12 Å away), and lies 0.8 Å off the site.", "These energies put the crystal 26 meV per atom above its competing phases of other formulas, which is within the functional's error, so it is taken as level with them, which narrows the chemical potentials' range or fixes them.", "These further numbers aren't settled. By r²SCAN's own states, at +1, 0 and −1, (0/−1) lies 0.04 eV inside the valence band, and (+1/−1) lies 0.44 eV above the valence-band top. A carrier in a wide orbital is counted from its band edge there, and moves with it from r²SCAN to HSE06. The energy of a hole in a wide orbital depends on the cell. At its one k-point, the perfect crystal's highest filled level lies 0.30 eV below the valence-band top. At a charge of 0 the search for a trapped hole found one that is bound by 0.20 eV, but only 19% of it lies on its leading atom. The distortion that traps the hole costs 0.13 eV, so that its light would peak at 0.83 eV.", "The energy at a charge of +1 turns on whether one of its orbitals shifts with a band edge from r²SCAN to HSE06, so neither that nor its levels are settled. There is only a bound on the energy at a charge of 0, so the levels on either side aren't settled, and nor is the energy in mid-gap. Whether a charge more positive than 0 is stable isn't known, since that turns on an energy that this method can't give.", "These numbers aren't settled, and are only for information. The charges that came out stable are +1 and −1. With the Fermi level at the valence-band top, the formation energy came out at 1.35 eV at a charge of +1 and 2.15 eV or less at 0. A bound isn't a run's energy, but that of the next charge with a weakly bound carrier added. Counted from the valence-band top, the runs put the level (+1/−1) at 0.44 eV. In mid-gap the formation energy came out at 1.65 eV."], "on_the_method": {"known_error": "Twenty donors' levels were 0.15 eV from measured ones on average, but the seven deeper than 0.1 eV were 0.4 off and the worst 1.4; formation energies were 0.5 eV off for Schottky and Frenkel pairs, nearly all in halides, and a like calculation of neutral oxygen vacancies was 0.8 eV off."}}, "run_times": {"this_property": ["Our DFT code, HSE06 single point with band energies (8 atoms, 5×5×5 k-mesh, bands at 1 k-point): 39 s on 16 vCPUs (AMD EPYC).", "Our DFT code, r²SCAN single point with band energies (8 atoms, 147 k-points, bands at 4 k-points): 9 s on 4 vCPUs (AMD EPYC).", "Our DFT code, r²SCAN DFPT permittivity and Born charges with their ground state (8 atoms, 75 k-points): 4.8 min on 4 vCPUs (AMD EPYC).", "Our DFT code, r²SCAN DFPT Γ-point phonons with their ground state (8 atoms, 75 k-points): 15 min on 4 vCPUs (AMD EPYC).", "pydefect, finite-size charge corrections, 15 runs: 2 to 3 s each on 4 vCPUs (AMD EPYC), summing to 31 s.", "Its runs, timed or not, include those on the perfect crystal, and any on an element, but not those behind its hull of competing phases."]}}